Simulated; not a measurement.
{"formula": "La2O2S", "space_group": "P-3m1", "property": "Seebeck coefficient against doping and temperature", "of": {"carriers": "holes"}, "method": {"name": "Boltzmann equation at a constant relaxation time, on r²SCAN's bands with spin–orbit coupling", "program": "The DFT code and BoltzTraP2 26.3.1"}, "notes": ["BoltzTraP2 interpolated the bands from 122 k-points that symmetry leaves distinct, and misses further points near the edges by about 1 meV.", "Each mass is that of one parabolic band with as many holes and the same conductivity or Seebeck coefficient.", "The values without an axis are for grains of all orientations side by side.", "While one sign of carrier conducts, the coefficient depends on how the relaxation time changes with energy, and not on its length. The second set of values has scattering in proportion to the density of states, which in doped crystals missed measurements by more, nearly always falling short, and sometimes had the wrong sign.", "Doping only moves the Fermi level in the static crystal's bands, which is crude at 10²¹ per cm³. Phonon drag and polarons are left out, and whether the crystal can be so doped or so heated isn't calculated.", "The remaining notes are on the crystal's structure and ground state.", "The gap in r²SCAN is typically 20 to 30% too narrow, by our tests."], "caution": "Some of these results are doubtful; see the notes after them.", "structure": {"cell": {"a": 4.059, "c": 6.963}, "sites": [["La", "2d", "1/3", "2/3", 0.2807], ["O", "2d", "1/3", "2/3", 0.6277], ["S", "1a", 0, 0, 0]], "relaxed_in": "r²SCAN", "starting_structure": "a measured one from the Crystallography Open Database"}, "values": {"net_doping_per_cm3": [1e+18, 1e+19, 1e+20, 1e+21], "seebeck_coefficient_microvolt_per_K": {"300 K": [598, 402, 220, 86], "600 K": [714, 516, 322, 148], "900 K": [778, 579, 383, 198]}, "seebeck_coefficient_with_scattering_by_density_of_states_microvolt_per_K": {"300 K": [514, 318, 142, 42], "600 K": [627, 430, 238, 84], "900 K": [693, 495, 300, 124]}, "seebeck_coefficient_by_axis_microvolt_per_K": {"a": {"300 K": [601, 404, 222, 89], "600 K": [716, 519, 324, 148], "900 K": [774, 576, 379, 192]}, "c": {"300 K": [584, 388, 205, 67], "600 K": [699, 501, 308, 147], "900 K": [799, 601, 406, 240]}}, "conductivity_over_relaxation_time_1e18_per_ohm_m_s": {"300 K": [0.014, 0.14, 1.4, 13], "600 K": [0.013, 0.13, 1.3, 12], "900 K": [0.011, 0.11, 1.1, 10]}, "conductivity_over_relaxation_time_by_axis_1e18_per_ohm_m_s": {"a": {"300 K": [0.018, 0.18, 1.8, 17], "600 K": [0.017, 0.17, 1.6, 15], "900 K": [0.014, 0.14, 1.4, 13]}, "c": {"300 K": [0.007, 0.069, 0.66, 4.9], "600 K": [0.0054, 0.054, 0.52, 4.3], "900 K": [0.0047, 0.047, 0.46, 4.3]}}, "fermi_level_below_the_valence_band_top_eV": {"300 K": [-0.11, -0.05, 0.02, 0.14], "600 K": [-0.29, -0.17, -0.04, 0.11], "900 K": [-0.5, -0.32, -0.14, 0.07]}, "conductivity_mass_in_electron_masses": {"300 K": [2.0, 2.0, 2.0, 2.2], "600 K": [2.2, 2.2, 2.2, 2.4], "900 K": [2.5, 2.5, 2.6, 2.8]}, "seebeck_mass_in_electron_masses": {"300 K": [2.3, 2.3, 2.4, 3.0], "600 K": [2.8, 2.8, 2.8, 3.0], "900 K": [3.0, 3.0, 3.0, 3.2]}, "highest_power_factor_over_relaxation_time_1e10_W_per_m_K2_s": {"300 K": 10, "600 K": 25, "900 K": 40}, "doping_at_that_power_factor_per_cm3": {"300 K": 6e+20, "600 K": 1e+21, "900 K": 1e+21}, "seebeck_coefficient_at_that_power_factor_microvolt_per_K": {"300 K": 110, "600 K": 148, "900 K": 198}, "gap_of_these_bands_eV": 3.34}, "ground_state": {"method": "r²SCAN", "program": "dft", "energy_above_hull_meV_per_atom": 0, "magnetic_order": "none"}, "notes_on_the_results": {"notes": ["The bands have a gap of 3.34 eV, against a gap of 3.38 eV without spin–orbit coupling. r²SCAN puts empty f bands too low and filled ones too high, so these results would be unreliable if the narrow f bands of La lay near a band edge, which this calculation doesn't tell.", "Within 0.3 eV of their top, the valence bands have maxima at A (one valley) and at A (one valley, 0.09 eV lower). Valleys with a barrier of under 15 meV between them count as one.", "The highest power factor is sought among the dopings of 10¹⁷ to 10²¹ per cm³ that give the coefficient the carriers' own sign, and leave the Fermi level within 0.5 eV of the gap. At 600 and 900 K it is still rising at one of those limits."], "on_the_method": {"known_error": "In our only tests with gaps over 1 eV in r²SCAN, on three oxides and TiCoSb, whose gaps reach 2.2 eV, it fell short of all 14 measured coefficients, typically by a third."}}, "run_times": {"this_property": ["r²SCAN+SOC single point with band energies (5 atoms, 144 k-points, bands at 54 k-points): 22 s on 4 vCPUs (AMD EPYC).", "r²SCAN+SOC single point with band energies (5 atoms, 144 k-points, bands at 104 k-points): 10 s on 16 vCPUs (AMD EPYC).", "BoltzTraP2, band interpolation and Boltzmann transport (5 atoms, 6 bands, 122 irreducible k-points): 6 s on 4 vCPUs (AMD EPYC).", "BoltzTraP2, band interpolation and search for valleys (5 atoms, 6 bands, 122 irreducible k-points): 3 s on 4 vCPUs (AMD EPYC).", "Together these used 4.7 vCPU-minutes."]}}